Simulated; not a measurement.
{"formula": "C16H32N4O8S2", "space_group": "P-1", "property": "effective masses", "method": {"name": "r²SCAN+rVV10 without spin–orbit coupling or phonons, as the bare bands' conductivity masses, averaged over each edge's carriers at 300 K", "program": "The DFT code and BoltzTraP2 26.3.1"}, "notes": ["A carrier's mass is the harmonic mean over directions.", "The distance to the next band is the least at one k-point, among the states within 0.1 eV of the edge.", "A density-of-states mass gives the effective density of states at 300 K, and can lie under the conductivity mass where a band isn't parabolic.", "Values are capped at 50 mₑ. A heavier mass is only rough, and the interpolation's noise can make it far too light.", "Coordinates of k are in the reciprocal axes of the conventional cell.", "The remaining notes are on the crystal's structure and ground state.", "In a crystal of molecules, the gap in r²SCAN+rVV10 was typically 35 to 45% narrower than by G₀W₀ in our tests."], "structure": {"cell": {"a": 7.939, "b": 8.086, "c": 9.436, "alpha": 72.05, "beta": 66.9, "gamma": 79.52}, "sites": [["C", "2i", 0.0388, 0.418, 0.4826], ["C", "2i", 0.0359, 0.7374, 0.406], ["C", "2i", 0.1819, 0.733, 0.2674], ["C", "2i", 0.1879, 0.42, 0.3352], ["C", "2i", 0.2227, 0.5024, 0.7863], ["C", "2i", 0.2582, 0.5734, 0.2308], ["C", "2i", 0.2792, 0.3119, 0.7848], ["C", "2i", 0.3275, 0.6268, 0.6298], ["H", "2i", 0.021, 0.1381, 0.5695], ["H", "2i", 0.035, 0.2137, 0.9527], ["H", "2i", 0.0752, 0.5262, 0.8083], ["H", "2i", 0.1167, 0.8231, 0.6376], ["H", "2i", 0.1951, 0.1966, 0.0255], ["H", "2i", 0.2371, 0.8538, 0.1849], ["H", "2i", 0.2147, 0.9866, 0.9105], ["H", "2i", 0.2445, 0.5275, 0.8853], ["H", "2i", 0.2648, 0.2882, 0.682], ["H", "2i", 0.2529, 0.841, 0.729], ["H", "2i", 0.3234, 0.8999, 0.5275], ["H", "2i", 0.3172, 0.5963, 0.5286], ["H", "2i", 0.3568, 0.8202, 0.9017], ["H", "2i", 0.3711, 0.5709, 0.1197], ["H", "2i", 0.4243, 0.2831, 0.7707], ["H", "2i", 0.4723, 0.6214, 0.6125], ["O", "2i", 0.132, 0.1348, 0.2918], ["O", "2i", 0.2347, 0.8626, 0.8991], ["O", "2i", 0.3752, 0.1235, 0.3922], ["O", "2i", 0.4138, 0.2736, 0.1149], ["N", "2i", 0.1726, 0.1882, 0.9291], ["N", "2i", 0.2522, 0.8091, 0.6279], ["S", "2i", 0.2854, 0.2223, 0.2795]], "relaxed_in": "r²SCAN+rVV10", "starting_structure": "a measured one from the Crystallography Open Database"}, "values": {"electron_mass_mₑ": 38, "electron_masses_by_direction_mₑ": {"at 10° from a": 22, "at 17° from [1−1−1]": "over 50", "at 4° from [01−1]": "over 50"}, "electron_density_of_states_mass_mₑ": 15, "effective_density_of_conduction_states_at_300_K_per_cm3": 1.5e+21, "conduction_bottom_at": "near k = (0.08, 0.41, −0.25)", "distance_to_the_next_conduction_band_eV": 0.9, "hole_mass_mₑ": 39, "hole_masses_by_direction_mₑ": {"at 5° from b": 19, "at 5° from the normal to the ab plane": "over 50", "at 8° from a": "over 50"}, "hole_density_of_states_mass_mₑ": 18, "effective_density_of_valence_states_at_300_K_per_cm3": 1.9e+21, "valence_top_at": "zone-boundary point k = (0, 0.5, 0)", "distance_to_the_next_valence_band_eV": 0.0}, "ground_state": {"method": "r²SCAN+rVV10", "program": "dft", "energy_above_hull_meV_per_atom": 125, "magnetic_order": "none"}, "notes_on_the_results": {"notes": ["The conduction band comes within 0.02 eV of its bottom at the zone-boundary point k = (0, 0.5, 0) too.", "Electrons, whose edge lies at a point near k = (0.08, 0.41, −0.25): 21.5 mₑ at 10° from a, 55 at 17° from [1−1−1] and 72 at 4° from [01−1], with a harmonic mean of 38.1. Their band comes within 0.02 eV of that edge at the zone-boundary point k = (0, 0.5, 0), where the gap counts as direct. Their density-of-states mass, with all bands and valleys, is 15.2 mₑ. At the edge's own wavevector, the next band lies 0.95 eV higher. Among the states within 0.1 eV of the edge, that vertical distance falls to about 0.90 eV.", "Holes, whose edge lies at the zone-boundary point k = (0, 0.5, 0): 18.9 mₑ at 5° from b, 66 at 5° from the normal to the ab plane and 120 at 8° from a, with a harmonic mean of 39.3. Their density-of-states mass, with all bands and valleys, is 18.0 mₑ. At the edge's own wavevector, the next band lies 0.05 eV lower. Among the states within 0.1 eV of the edge, that vertical distance falls to zero.", "The remaining notes are on the crystal's structure and ground state.", "Its volume ends 6% smaller than in the measured structure from which it began. The calculation leaves out thermal and zero-point expansion."], "on_the_method": {"known_error": "We have no test on crystals of molecules or on bands as narrow as its electrons' and holes', whose masses depend strongly on the functional, and whose real carriers often hop as small polarons."}}, "run_times": {"this_property": ["r²SCAN+rVV10 single point with band energies, 5 runs (62 atoms, 18 k-points): from 7 s (bands at 2 k-points) to 52 s (bands at 320 k-points) on 16 vCPUs (AMD EPYC), summing to 2.2 min.", "BoltzTraP2, band interpolation and Boltzmann transport (62 atoms, 4 bands, 135 irreducible k-points): 2 s on 4 vCPUs (AMD EPYC).", "Together these used 36 vCPU-minutes."]}}